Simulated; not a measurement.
{"formula": "Pt5ZnAs", "space_group": "P4/mmm", "property": "phonon spectrum", "method": {"name": "harmonic phonons by finite displacements in r²SCAN", "program": "The DFT code for the forces and phonopy 4.13 for the interpolation, with our own scripts for the force constants and sums", "known_error": "In our tests on crystals that r²SCAN makes metals without moments, the entropy at 298 K was typically 2% from the measured one and at worst 13% too low (13 crystals), the highest optical frequency at Γ, without any longitudinal shift, typically 4% and at worst 14% (14), and the zone's boundary wasn't tested."}, "notes": ["The force constants are from frozen waves at 7 distinct wavevectors, on a superlattice that is at least 11 Å across. The softest waves were calculated again with more k-points.", "The electrons are smeared by 0.15 eV, which weakens any anomaly that comes from the Fermi surface.", "The sums over the modes are given whether or not the crystal survives to each temperature, and leave out anharmonicity, thermal expansion and the electrons' part.", "The k-points can move a metal's low modes far: in our tests a denser mesh raised one by half in one metal, and made a large imaginary one real in another.", "An instability that the Fermi surface causes between the calculated wavevectors could be missed, as could a weak one to a uniform strain.", "The Debye temperature is that of a Debye spectrum with the same mean frequency, and can lie far from the usual one, which rests on the sound waves.", "The dispersion's lines are in the reciprocal axes of the conventional cell, and run from Γ up to the wave that doubles the primitive cell. A point with * is interpolated, which is least sure for the lowest branches, and can make a real mode imaginary.", "The values leave out spin–orbit coupling."], "values": {"has_imaginary_modes": false, "highest_frequency_cm-1": 251, "optical_frequencies_at_gamma_cm-1": [63, 63, 91, 96, 96, 99, 108, 113, 113, 126, 149, 149, 171, 171, 176, 209, 209, 230], "frequencies_at_zone_boundary_cm-1": {"M": [8, 8, 47, 55, 90, 92, 92, 92, 92, 93, 104, 116, 148, 154, 166, 168, 168, 192, 212, 212, 251], "X": [20, 56, 71, 83, 87, 94, 97, 98, 101, 109, 122, 137, 139, 141, 144, 150, 159, 165, 194, 212, 232], "Z": [37, 37, 48, 48, 77, 89, 93, 94, 97, 97, 131, 131, 131, 131, 134, 175, 182, 182, 201, 201, 225], "A": [42, 58, 58, 58, 73, 73, 86, 98, 100, 100, 106, 132, 136, 144, 168, 168, 168, 205, 208, 208, 246], "R": [63, 65, 72, 74, 84, 95, 95, 101, 104, 105, 122, 137, 139, 139, 150, 155, 157, 176, 187, 211, 229]}, "dispersion_cm-1": {"(ζ, 0, 0)": {"ζ = 0": [0, 0, 0, 63, 63, 91, 96, 96, 99, 108, 113, 113, 126, 149, 149, 171, 171, 176, 209, 209, 230], "ζ = 1/8*": [21, 23, 41, 67, 67, 82, 91, 98, 98, 108, 113, 125, 126, 148, 154, 166, 168, 176, 207, 207, 230], "ζ = 1/4*": [39, 44, 57, 75, 77, 78, 89, 93, 100, 113, 113, 124, 139, 146, 158, 159, 162, 173, 202, 206, 230], "ζ = 3/8*": [35, 51, 61, 86, 88, 89, 92, 93, 98, 118, 118, 125, 142, 146, 148, 151, 162, 168, 197, 209, 232], "ζ = 1/2": [20, 56, 71, 83, 87, 94, 97, 98, 101, 109, 122, 137, 139, 141, 144, 150, 159, 165, 194, 212, 232]}, "(ζ, ζ, 0)": {"ζ = 0": [0, 0, 0, 63, 63, 91, 96, 96, 99, 108, 113, 113, 126, 149, 149, 171, 171, 176, 209, 209, 230], "ζ = 1/8*": [25, 31, 61, 62, 76, 80, 84, 91, 102, 107, 116, 125, 132, 151, 155, 160, 166, 176, 202, 210, 230], "ζ = 1/4*": [43, 56, 59, 61, 61, 91, 98, 98, 107, 114, 117, 123, 133, 150, 160, 163, 164, 170, 195, 212, 235], "ζ = 3/8*": [26, 34, 53, 61, 82, 90, 90, 99, 103, 105, 105, 119, 140, 159, 162, 162, 166, 182, 206, 213, 245], "ζ = 1/2": [8, 8, 47, 55, 90, 92, 92, 92, 92, 93, 104, 116, 148, 154, 166, 168, 168, 192, 212, 212, 251]}, "(0, 0, ζ)": {"ζ = 0": [0, 0, 0, 63, 63, 91, 96, 96, 99, 108, 113, 113, 126, 149, 149, 171, 171, 176, 209, 209, 230], "ζ = 1/8*": [12, 12, 24, 62, 62, 91, 96, 96, 98, 107, 115, 115, 127, 147, 147, 172, 172, 176, 208, 208, 229], "ζ = 1/4*": [23, 23, 46, 58, 58, 91, 97, 97, 97, 103, 119, 119, 130, 143, 143, 176, 176, 176, 205, 205, 227], "ζ = 3/8*": [32, 32, 52, 52, 65, 92, 95, 96, 97, 97, 124, 124, 133, 137, 137, 175, 180, 180, 202, 202, 226], "ζ = 1/2": [37, 37, 48, 48, 77, 89, 93, 94, 97, 97, 131, 131, 131, 131, 134, 175, 182, 182, 201, 201, 225]}}, "density_of_states": {"bin_width_cm-1": 20, "percent_of_modes": [0, 3, 10, 10, 14, 14, 11, 11, 12, 4, 7, 4, 1]}, "mean_frequency_cm-1": 124, "mean_frequency_by_element_cm-1": {"Pt": 110, "Zn": 133, "As": 187}, "debye_temperature_of_the_mean_frequency_K": 238, "widest_gap_cm-1": 8, "branch_groups": [{"branches": 20, "range_cm-1": [0, 217], "kinetic_energy_percent": {"Pt": 74, "Zn": 15, "As": 11}}, {"branches": 1, "range_cm-1": [225, 251], "kinetic_energy_percent": {"As": 74, "Pt": 25}}], "zero_point_energy_meV_per_atom": 23.1, "vibrational_free_energy_meV_per_atom": {"50 K": 22, "100 K": 16, "200 K": -10, "298 K": -47, "600 K": -204, "1000 K": -474}, "vibrational_entropy_J_per_K_mol_atoms": {"50 K": 6.2, "100 K": 16.7, "200 K": 31.5, "298 K": 40.9, "600 K": 58.0, "1000 K": 70.7}, "isochoric_heat_capacity_J_per_K_mol_atoms": {"50 K": 10.8, "100 K": 18.9, "200 K": 23.1, "298 K": 24.1, "600 K": 24.7, "1000 K": 24.9}, "isochoric_specific_heat_at_298_K_J_per_g_K": 0.151, "mean_on_site_force_constant_N_per_m": {"Pt": 165, "Zn": 72, "As": 165}, "rms_displacement_along_one_axis_at_298_K_Å": {"Pt": 0.083, "Zn": 0.094, "As": 0.08}, "rms_displacement_along_one_axis_at_0_K_Å": {"Pt": 0.032, "Zn": 0.046, "As": 0.038}, "rms_displacement_by_axis_at_298_K_Å": {"Pt": {"c": 0.092, "perpendicular to c": 0.078}, "Zn": {"c": 0.096, "perpendicular to c": 0.093}, "As": {"c": 0.068, "perpendicular to c": 0.085}}}, "structure": {"cell": {"a": 3.922, "c": 7.13}, "sites": [["Pt", "1a", 0, 0, 0], ["Pt", "4i", 0, 0.5, 0.2761], ["Zn", "1c", 0.5, 0.5, 0], ["As", "1b", 0, 0, 0.5]], "relaxed_in": "r²SCAN", "starting_structure": "a calculated one from the Materials Project"}, "ground_state": {"method": "r²SCAN", "program": "dft", "energy_above_hull_meV_per_atom": 0, "magnetic_order": "none"}, "notes_on_the_results": {"notes": ["The zone's boundary is listed only where a wave doubles the cell. The softest mode there has 93% of its kinetic energy on Pt. Pt moves furthest."]}, "run_times": {"this_property": ["r²SCAN single point, 2 runs (7 atoms): 25 s (1,024 k-points) and 41 s (2,352 k-points) on 4 vCPUs (AMD EPYC).", "r²SCAN single point, 37 runs: from 25 s (7 atoms, 1,024 k-points) to 3.4 min (28 atoms, 256 k-points) on 16 vCPUs, summing to 53 min.", "phonopy, phonon spectrum and thermal properties from given force constants (7 atoms): 2 s on 4 vCPUs (AMD EPYC).", "phonopy, phonon density of states from given force constants (7 atoms): 2 s on 4 vCPUs (AMD EPYC).", "phonopy, phonon dispersion from given force constants (7 atoms): 1 s on 4 vCPUs (AMD EPYC).", "Together these used 14 vCPU-hours."]}}